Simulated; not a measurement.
{"material": "amorphous SiO₂/largely crystalline HfO₂ with an oxide layer of 50% Ag and 50% Tl", "family": "dipole layers between amorphous silica and largely crystalline hafnia", "design": {"dopant": "Ag", "codopant": "Tl", "share": 50}, "added_cations_1e14_per_cm2": {"Ag": 3.63, "Tl": 3.63}, "method": "Learned potentials made this structure. NEP89 quenched the two films, and PET-MAD relaxed them, and then, with every mass set to 25 u, melted the middle of the stack at 5000 K, held it at 3200 K for 4.5 ps, cooled it to 1400 K in 9 ps and then to 100 K, and relaxed it. r²SCAN at 500 eV (PAW, Γ point, dipole correction) then relaxed it for up to 12 steps, towards 0.12 eV/Å. Atoms tagged 0 stayed where the potentials put them, and those tagged 2 moved as one body. The undoped stacks' and crystalline oxides' values were calculated beforehand in the DFT code, with the same PAW files. A threshold shift is the vacuum step of a blank, which is the same stack with a layer of HfO₂, less this stack's.", "check_against_measurements": "This method missed its check: for six elements, differences between mean shifts were 0.32 V off, where 0.25 was allowed and predicting no change gives 0.44. That supports a large change's direction, and not its size. The other quantities are unchecked. No measured shift was compared for Ag. No measured shift was compared for Tl.", "limits": "There is no silicon channel, gate metal or fixed charge, and the layer was put at the interface by hand. The potentials have no explicit long-range electrostatics. PET-MAD's energies favour large dipoles more than r²SCAN's do, so it probably exaggerates differences between layers. The slab's free faces can set its gap. The melt's height is fixed by an assumed volume for each oxide, which the added thickness mostly repeats.", "note": "This is one small glass. Its step scatters from glass to glass by 0.6 to 1.2 V, depending on the layer, so only the mean of many is a prediction. A state's shares are as the DFT code divides it among the atoms, and another division would give other shares.", "zero_of_the_shifts": "The blank only adds HfO₂ to HfO₂, which should shift nothing, yet its vacuum step lies 0.26 ± 0.05 V from that of the stack with no layer, for an unknown cause. So the zero of these shifts is unsure by about that much, and those from the blank were mostly more negative than the measured ones.", "threshold_shift_of_all_cells_V": {"mean": -0.949, "standard_error": 0.081, "cells": 123, "mean_from_the_stack_with_no_layer": -0.672}, "r2SCAN": {"vacuum_step_hafnia_less_silica_eV": -0.629, "slab_gap_eV": 2.947, "highest_filled_state_shares": {"O": 0.38, "Si": 0.01, "Hf": 0.02, "Tl": 0.08, "Ag": 0.5}, "lowest_empty_state_shares": {"O": 0.47, "Si": 0.08, "Hf": 0.01, "Tl": 0.1, "Ag": 0.33}, "threshold_shift_V": -0.71, "largest_force_left_eV_per_angstrom": 0.117, "dopants": {"Ag": {"effective_coordination_number": 3.36, "oxygen_bond_angstrom": 2.326, "share_of_its_oxygens_on_Si": 0.67, "share_of_its_oxygens_on_Hf": 0.33}, "Tl": {"effective_coordination_number": 4.63, "oxygen_bond_angstrom": 2.775, "share_of_its_oxygens_on_Si": 0.47, "share_of_its_oxygens_on_Hf": 0.59}}, "Si_O_Si_bridges": 45, "oxygens_on_one_Si": 6, "O_O_bonds": 0}, "structure_from_the_learned_potentials": {"cell_angstrom": [10.5, 10.5, 29.0], "elements": "O Si O O O O Si O O O Si O O O Si O O Si O Si O Si O O O Si O Si Si O Si Si O O O O Si O O O O O Si O O O O O Si Si Si Si O O O O O O O O Si O O Si Si Si O O Si O Si O Hf O O O Hf Hf Hf O O O Hf Hf O O O Hf Hf O O Hf O O O O Hf O O Hf Hf Hf O O O O O O Hf O Hf O O O O O Hf O Hf Hf O Hf O Hf O O O O O O Hf O Hf O O O O O Hf Hf O O O O Tl O Ag Ag O O Ag Tl Ag O Tl Tl", "tags": "101011110110010110111010100010111101110000100001001010100100000101101100222222211122122112121111122112221122211121212121212121212211221212111211111111111111", "positions_angstrom": [[1.356, 5.674, 12.861], [9.276, 6.598, 8.841], [10.097, 9.037, 14.496], [2.996, 5.014, 5.124], [6.864, 2.705, 10.939], [9.094, 6.264, 10.358], [7.977, 3.567, 11.796], [0.014, 9.573, 11.866], [1.563, 6.036, 6.855], [7.559, 5.178, 11.958], [0.891, 0.476, 11.674], [9.256, 2.443, 7.408], [2.486, 1.594, 8.848], [5.364, 9.165, 12.413], [8.118, 1.306, 7.297], [6.984, 0.004, 10.819], [3.67, 7.29, 11.232], [5.619, 5.34, 8.395], [3.623, 4.615, 11.81], [3.363, 0.61, 9.849], [8.044, 3.111, 13.332], [3.418, 9.474, 7.378], [2.246, 3.34, 13.669], [8.483, 7.932, 8.322], [8.006, 9.596, 12.962], [4.455, 5.193, 5.826], [5.246, 6.572, 5.464], [1.819, 4.564, 6.191], [6.866, 9.291, 11.833], [4.248, 5.209, 7.484], [1.748, 1.933, 14.343], [0.25, 3.012, 10.247], [0.818, 2.285, 15.64], [9.317, 3.532, 10.833], [0.328, 7.123, 8.787], [5.364, 6.444, 12.616], [9.5, 8.916, 13.046], [1.432, 3.559, 11.17], [0.644, 3.569, 8.695], [4.739, 2.2, 7.541], [10.146, 8.079, 6.413], [4.772, 8.794, 6.802], [8.166, 6.628, 11.608], [6.522, 4.073, 7.876], [7.016, 1.912, 6.263], [3.622, 9.763, 8.98], [6.17, 6.789, 7.922], [4.829, 1.263, 10.155], [5.922, 2.996, 6.784], [5.887, 7.631, 6.549], [6.473, 1.361, 10.113], [8.675, 8.676, 6.897], [0.901, 1.166, 13.147], [8.685, 10.321, 6.946], [0.185, 1.389, 10.52], [0.257, 4.085, 6.088], [2.465, 3.141, 6.712], [9.19, 7.316, 12.683], [2.119, 8.528, 7.231], [7.323, 1.287, 8.712], [10.026, 3.853, 7.541], [3.101, 0.407, 6.645], [5.366, 3.873, 5.524], [4.44, 7.845, 12.641], [0.922, 7.451, 7.294], [4.526, 5.838, 11.326], [7.186, 7.838, 11.158], [9.201, 5.213, 7.942], [2.115, 4.352, 12.396], [5.319, 5.41, 9.98], [3.167, 1.871, 7.393], [7.318, 8.254, 6.059], [9.789, 2.411, 22.347], [8.434, 9.414, 23.807], [3.184, 5.91, 23.817], [8.434, 5.91, 23.809], [9.802, 5.909, 22.34], [7.133, 4.158, 23.446], [9.802, 9.412, 22.338], [9.309, 5.857, 20.116], [0.938, 6.298, 16.349], [7.469, 9.735, 18.958], [1.887, 7.66, 23.447], [7.139, 7.661, 23.438], [9.657, 4.03, 18.02], [8.376, 0.674, 21.857], [5.984, 2.412, 23.875], [0.843, 2.359, 17.718], [8.517, 7.82, 19.637], [3.126, 4.153, 21.866], [9.62, 7.471, 18.082], [1.88, 0.662, 23.454], [5.428, 2.256, 16.595], [2.007, 9.451, 19.479], [5.202, 9.608, 16.55], [3.605, 7.996, 13.964], [4.154, 0.791, 16.415], [0.732, 2.411, 23.876], [5.655, 4.158, 22.062], [5.596, 2.671, 18.564], [2.869, 4.211, 19.683], [4.55, 5.911, 22.344], [0.406, 4.158, 22.064], [5.994, 5.916, 23.867], [1.808, 2.329, 19.674], [6.647, 7.377, 18.989], [3.138, 7.663, 21.863], [5.654, 0.665, 22.062], [4.538, 2.412, 22.354], [4.322, 2.546, 20.196], [3.001, 0.682, 19.672], [1.689, 6.141, 19.555], [5.995, 9.409, 23.868], [9.95, 0.961, 18.048], [5.665, 7.662, 22.05], [7.383, 2.097, 19.226], [7.133, 0.663, 23.446], [9.658, 2.433, 20.307], [4.549, 9.412, 22.346], [2.95, 7.715, 19.8], [3.176, 2.414, 23.835], [5.594, 9.192, 18.515], [8.377, 4.152, 21.858], [8.503, 3.967, 19.68], [0.743, 5.914, 23.871], [2.488, 1.076, 17.572], [3.183, 9.414, 23.818], [6.027, 5.716, 16.387], [0.406, 0.665, 22.063], [3.125, 0.674, 21.868], [5.441, 5.906, 18.24], [4.461, 9.306, 20.235], [1.881, 4.158, 23.453], [8.426, 2.412, 23.826], [4.151, 7.609, 18.172], [0.416, 7.661, 22.054], [6.689, 4.484, 18.989], [8.389, 7.663, 21.853], [8.798, 0.662, 19.622], [0.281, 5.771, 18.084], [9.645, 9.396, 20.268], [0.742, 9.408, 23.87], [3.044, 1.079, 14.778], [1.703, 4.185, 17.959], [8.513, 1.349, 15.042], [4.79, 0.662, 18.552], [1.221, 7.249, 11.209], [1.551, 8.17, 14.322], [4.234, 4.218, 18.193], [2.435, 0.234, 11.143], [5.151, 7.532, 15.561], [3.056, 5.204, 15.657], [6.942, 4.496, 14.828], [4.232, 5.888, 20.209], [0.615, 9.214, 16.994], [9.96, 5.424, 14.596]]}, "structure_after_r2SCAN": {"cell_angstrom": [10.5, 10.5, 29.0], "elements": "O Si O O O O Si O O O Si O O O Si O O Si O Si O Si O O O Si O Si Si O Si Si O O O O Si O O O O O Si O O O O O Si Si Si Si O O O O O O O O Si O O Si Si Si O O Si O Si O Hf O O O Hf Hf Hf O O O Hf Hf O O O Hf Hf O O Hf O O O O Hf O O Hf Hf Hf O O O O O O Hf O Hf O O O O O Hf O Hf Hf O Hf O Hf O O O O O O Hf O Hf O O O O O Hf Hf O O O O Tl O Ag Ag O O Ag Tl Ag O Tl Tl", "tags": "101011110110010110111010100010111101110000100001001010100100000101101100222222211122122112121111122112221122211121212121212121212211221212111211111111111111", "positions_angstrom": [[1.385, 5.541, 12.756], [9.276, 6.598, 8.841], [10.24, 9.033, 14.474], [2.996, 5.014, 5.124], [6.932, 2.651, 10.955], [9.094, 6.218, 10.341], [8.103, 3.469, 11.78], [0.135, 9.49, 11.838], [1.563, 6.036, 6.855], [7.693, 5.08, 12.027], [0.973, 0.412, 11.665], [9.256, 2.443, 7.408], [2.486, 1.594, 8.848], [5.487, 9.126, 12.479], [8.118, 1.306, 7.297], [7.001, -0.073, 10.785], [3.764, 7.303, 11.239], [5.619, 5.34, 8.395], [3.695, 4.601, 11.72], [3.4, 0.618, 9.84], [8.324, 2.877, 13.24], [3.418, 9.474, 7.378], [2.453, 3.24, 13.552], [8.483, 7.932, 8.322], [8.151, 9.559, 12.912], [4.455, 5.193, 5.826], [5.246, 6.572, 5.464], [1.819, 4.564, 6.191], [6.968, 9.238, 11.841], [4.248, 5.209, 7.484], [2.07, 1.806, 14.238], [0.308, 2.944, 10.22], [1.23, 2.122, 15.586], [9.383, 3.499, 10.75], [0.328, 7.123, 8.787], [5.431, 6.402, 12.623], [9.629, 8.848, 13.044], [1.54, 3.442, 11.1], [0.644, 3.569, 8.695], [4.739, 2.2, 7.541], [10.146, 8.079, 6.413], [4.772, 8.794, 6.802], [8.252, 6.551, 11.656], [6.522, 4.073, 7.876], [7.016, 1.912, 6.263], [3.622, 9.763, 8.98], [6.17, 6.789, 7.922], [4.866, 1.259, 10.148], [5.922, 2.996, 6.784], [5.887, 7.631, 6.549], [6.511, 1.319, 10.132], [8.675, 8.676, 6.897], [1.072, 1.068, 13.145], [8.685, 10.321, 6.946], [0.224, 1.323, 10.53], [0.257, 4.085, 6.088], [2.465, 3.141, 6.712], [9.305, 7.244, 12.701], [2.119, 8.528, 7.231], [7.323, 1.287, 8.712], [10.026, 3.853, 7.541], [3.101, 0.407, 6.645], [5.366, 3.873, 5.524], [4.525, 7.826, 12.674], [0.922, 7.451, 7.294], [4.597, 5.845, 11.32], [7.264, 7.762, 11.21], [9.201, 5.213, 7.942], [2.214, 4.26, 12.308], [5.398, 5.419, 9.979], [3.167, 1.871, 7.393], [7.318, 8.254, 6.059], [10.454, 2.211, 22.055], [9.099, 9.215, 23.516], [3.849, 5.711, 23.526], [9.099, 5.71, 23.517], [10.467, 5.71, 22.049], [7.798, 3.958, 23.155], [10.467, 9.212, 22.047], [9.94, 5.652, 19.818], [1.431, 5.968, 16.06], [8.074, 9.535, 18.648], [2.552, 7.461, 23.156], [7.804, 7.462, 23.147], [10.241, 3.824, 17.767], [9.041, 0.475, 21.566], [6.649, 2.213, 23.584], [1.355, 2.18, 17.644], [9.132, 7.633, 19.342], [3.791, 3.953, 21.575], [10.26, 7.295, 17.815], [2.544, 0.463, 23.163], [5.959, 2.089, 16.279], [2.636, 9.272, 19.238], [5.734, 9.471, 16.227], [3.672, 7.964, 13.98], [4.656, 0.644, 16.115], [1.397, 2.211, 23.585], [6.32, 3.959, 21.771], [6.201, 2.482, 18.257], [3.502, 4.025, 19.427], [5.215, 5.711, 22.053], [1.071, 3.959, 21.772], [6.659, 5.716, 23.575], [2.455, 2.14, 19.496], [7.273, 7.196, 18.667], [3.803, 7.463, 21.571], [6.319, 0.465, 21.771], [5.202, 2.212, 22.062], [4.984, 2.344, 19.912], [3.65, 0.494, 19.404], [2.332, 5.971, 19.288], [6.66, 9.21, 23.577], [10.521, 0.672, 17.783], [6.33, 7.463, 21.759], [7.98, 1.908, 18.971], [7.798, 0.464, 23.154], [10.311, 2.228, 19.977], [5.214, 9.213, 22.055], [3.579, 7.543, 19.527], [3.84, 2.214, 23.544], [6.197, 9.012, 18.173], [9.042, 3.952, 21.567], [9.086, 3.757, 19.416], [1.408, 5.715, 23.58], [3.06, 0.936, 17.36], [3.848, 9.214, 23.527], [6.494, 5.584, 16.114], [1.071, 0.466, 21.772], [3.79, 0.475, 21.576], [6.042, 5.728, 17.996], [5.12, 9.121, 19.932], [2.546, 3.958, 23.162], [9.091, 2.213, 23.535], [4.752, 7.435, 17.889], [1.081, 7.462, 21.762], [7.309, 4.283, 18.665], [9.054, 7.463, 21.562], [9.369, 0.443, 19.358], [0.875, 5.567, 17.87], [10.259, 9.198, 19.984], [1.407, 9.208, 23.578], [3.429, 0.999, 14.557], [2.29, 3.986, 17.765], [8.984, 1.104, 15.103], [5.392, 0.479, 18.233], [1.32, 7.271, 11.265], [1.513, 7.548, 14.315], [4.836, 4.024, 17.924], [2.51, 0.209, 11.132], [5.532, 7.394, 15.319], [3.607, 4.928, 15.436], [7.224, 4.103, 14.752], [4.879, 5.701, 19.929], [1.27, 9.102, 16.763], [10.104, 5.09, 14.594]]}, "run_times": ["melt and quench of 2 cells with the learned potential PET-MAD, 64 runs (156 atoms): 1,989 to 6,281 s each on 4 vCPUs (AMD EPYC, Intel Xeon).", "r²SCAN relaxation, 124 runs (156 atoms): 122 to 889 s each on 16 vCPUs (AMD EPYC, Intel Xeon).", "HSE06 single point, 4 runs (156 atoms): 450 to 810 s each on 16 vCPUs (AMD EPYC, Intel Xeon)."]}